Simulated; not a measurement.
{"formula": "MnSiO3", "space_group": "P2_1/c", "property": "the elastic constants, and the bulk, shear and Young's moduli", "method": {"name": "small strains, starting from the crystal as relaxed in LAK", "program": "VASP 6.6.1", "run_in": "LAK", "as_run": ["VASP strained the relaxed crystal, in LAK."], "by_quantity": ["bulk modulus: LAK, Hill's mean"], "in_general": "The cell is strained slightly along each independent direction, its atoms are relaxed, and the elastic constants are read from the stresses, in the ground state's own method and magnetic order. The moduli are Hill's means for a dense polycrystal at 0 K. They say how a perfect crystal gives at first, and nothing of when it yields or breaks. Our DFT code, VASP or ABINIT gives the forces and stresses, and our own scripts fit the constants to them. Outside our DFT code they also relax the atoms, and they correct VASP's stress for its cutoff."}, "notes": ["VASP strained the relaxed crystal, in LAK."], "structure": {"cell": {"a": 9.589, "b": 9.324, "c": 5.365, "beta": 102.13}, "sites": [["Mn", "4e", 0.2499, 0.0059, 0.4895], ["Mn", "4e", 0.2492, 0.6453, 0.4907], ["Si", "4e", 0.0493, 0.1661, 0.7897], ["Si", "4e", 0.4535, 0.1646, 0.2357], ["O", "4e", 0.0999, 0.2214, 0.0869], ["O", "4e", 0.1239, 0.6601, 0.776], ["O", "4e", 0.1289, 0.0179, 0.7578], ["O", "4e", 0.3736, 0.6625, 0.2039], ["O", "4e", 0.3779, 0.0106, 0.2263], ["O", "4e", 0.3972, 0.2484, 0.4675]], "relaxed_in": "LAK", "starting_structure": "a measured one from the Crystallography Open Database"}, "values": {"bulk_modulus_in_GPa": 81, "shear_modulus_in_GPa": 48, "Young's_modulus_in_GPa": 121}, "notes_on_the_results": {"notes": ["Elastic constants in GPa (atoms relaxed under strains of about 1%, x along a and y in the plane of a and b): C₁₁ = 200, C₁₂ = 81.3, C₁₃ = 70.1, C₂₂ = 115, C₂₃ = 42.6, C₃₃ = 129, C₄₄ = 57.7, C₅₅ = 64.6, C₆₆ = 55.0, C₁₅ = −29.8, C₂₅ = −12.1, C₃₅ = −45.5, C₄₆ = −8.1.", "A polycrystal, by Hill's mean: bulk modulus 80.5 GPa, shear modulus 48.3 GPa, Young's modulus 121 GPa, Poisson's ratio 0.25."]}, "run_times": {"this_calculation": ["The learned potential PET-OMat, finite-difference Hessian to precondition DFT's relaxation, 9 runs (40 atoms): 24 to 31 s each on 4 vCPUs (AMD EPYC), summing to 4.1 min.", "VASP, LAK relaxation in a fixed cell for the elastic constants, 9 runs (40 atoms, 54 k-points, spin-polarised): from 53 min (6 steps) to 1.9 h (12 steps) on 32 vCPUs, summing to 13 h.", "Together these used 412 vCPU-hours."]}}